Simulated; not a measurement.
{"formula": "Cs2AuH5", "space_group": "I4mm", "property": "spin–orbit splittings at the band edges", "method": {"name": "r²SCAN with spin–orbit coupling", "program": "dft", "known_error": "In our tests on 11 semiconductors with no atom heavier than tellurium, r²SCAN's split-off energies were typically 5% under the measured ones (in Carrier and Wei, arXiv:cond-mat/0403409), while its gaps are usually too narrow, and its spin splittings have had only one test against measurement (Sakano et al., arXiv:1205.3005)."}, "notes": ["The bands, and so the gap, were made self-consistent with spin–orbit coupling, with no atom moved.", "Coordinates of k are in the reciprocal axes of the conventional cell.", "The remaining notes are on the crystal's structure and ground state.", "The gap in r²SCAN is typically 20 to 30% too narrow, by our tests."], "values": {"r²SCAN_gap_without_the_coupling_eV": 1.67, "r²SCAN_gap_with_the_coupling_eV": 1.69, "valence_top_at": "zone-boundary point k = (0.5, 0.5, 0.5)", "conduction_bottom_at": "zone-boundary point k = (0.5, 0.5, 0.5)", "valence_spin_splitting_meV": 3, "conduction_spin_splitting_meV": 0}, "structure": {"cell": {"a": 6.28, "c": 9.416}, "sites": [["Cs", "4b", 0, 0.5, 0], ["Au", "2a", 0, 0, 0.2383], ["H", "2a", 0, 0, 0.0325], ["H", "8c", 0.1836, 0.1836, 0.2534]], "relaxed_in": "r²SCAN", "starting_structure": "a calculated one from the Alexandria database"}, "ground_state": {"method": "r²SCAN", "program": "dft", "energy_above_hull_meV_per_atom": 8, "magnetic_order": "none"}, "notes_on_the_results": {"notes": ["Without the coupling, neither edge is a threefold level that lies clear of the other bands, so no split-off energy is given.", "Spins at the valence edge: the band's two branches lie 3.0 meV apart. The edge is a valley away from the k-points at which time reversal makes them meet, so it has no linear coefficient. Of such points the band comes nearest to the edge at the zone-boundary point k = (0.5, 0.5, 0), 25 meV lower, near which its branches part by 2αk, with α of 0.20 eV Å along [1 −1 0] and next to nothing across it.", "Spins at the conduction edge: the band's two branches lie within 1 meV of each other. The edge is a valley away from the k-points at which time reversal makes them meet, so it has no linear coefficient. Of such points the band comes nearest to the edge at the zone-boundary point k = (0.5, 0.5, 0), 104 meV higher, near which its branches part by 2αk, with α of 0.11 eV Å along [1 1 0] and next to nothing across it."]}, "run_times": {"this_property": ["r²SCAN+SOC single point with band energies (8 atoms, 75 k-points, with a search for the band edges over many further k-points): 26 s on 16 vCPUs (Intel Xeon)."]}}